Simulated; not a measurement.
{"formula": "VPd2Au5", "space_group": "Pbam", "property": "Mössbauer parameters", "of": {"nucleus": "197Au"}, "method": {"name": "r²SCAN", "program": "dft", "known_error": "Those of linear gold(I) were 11 to 38% too small, and those of square-planar gold(III) up to 1.9 mm/s off, most of all where the measured one is near zero. These runs use the DFT code's usual PAW data, as the ground state did."}, "notes": ["The hyperfine field rests on the calculated magnetic order, leaves out its orbital and dipolar parts, which can be as large, and isn't given as a value. It has hardly been tested at this nucleus, and may be several times off.", "Spin–orbit coupling is left out, which can move the gradients at and beside Au. In our tests it moved some heavy elements' by next to nothing, and Bi's in Bi₂Se₃ by over half.", "The gradients are those of the magnetic state, whose order, uneven filling of the orbitals or slight distortion can give a site a gradient or an asymmetry that the structure's symmetry forbids.", "Where the asymmetry is near 1, the signs and Vzz's axis say little.", "The remaining notes are on the crystal's structure and ground state.", "r²SCAN can give a metal moments that are too large, or that the real one lacks, and can choose the wrong order."], "structure": {"cell": {"a": 5.707, "b": 11.459, "c": 4.045}, "sites": [["V", "2a", 0, 0, 0], ["Pd", "4h", 0.2513, 0.1216, 0.5], ["Au", "2c", 0, 0.5, 0], ["Au", "4g", 0.0085, 0.2446, 0], ["Au", "4h", 0.2425, 0.8778, 0.5]], "relaxed_in": "r²SCAN", "starting_structure": "a calculated one from the Alexandria database"}, "values": {"sites": {"Au1": {"isomer_shift_mm_per_s": null, "quadrupole_splitting_mm_per_s": 1.07, "Vzz_1e21_V_per_m2": 9.31, "asymmetry": 0.74, "Vzz_axis": "at 72° to its shortest bond (to Pd)", "contact_hyperfine_field_T": null}, "Au2": {"isomer_shift_mm_per_s": null, "quadrupole_splitting_mm_per_s": 0.81, "Vzz_1e21_V_per_m2": 7.64, "asymmetry": 0.07, "Vzz_axis": "at 18° to its shortest bond (to V)", "contact_hyperfine_field_T": null}, "Au3": {"isomer_shift_mm_per_s": null, "quadrupole_splitting_mm_per_s": -0.96, "Vzz_1e21_V_per_m2": -7.88, "asymmetry": 0.96, "Vzz_axis": "at 46° to its shortest bond (to Pd)", "contact_hyperfine_field_T": null}}}, "ground_state": {"method": "r²SCAN", "program": "dft", "energy_above_hull_meV_per_atom": 0, "magnetic_order": "antiferromagnetic"}, "notes_on_the_results": {"notes": ["The parameters are for atoms at rest. Velocities are for the γ ray of 77.3 keV. The splitting has the sign of eQVzz, for the ground level's tabulated quadrupole moment Q of +547 mb (Stone, IAEA, INDC(NDS)-0833, 2021). A site's number counts its element's sites in the structure's order.", "At Au1 the isomer shift comes out as +1.15 mm/s.", "At Au1 the calculation gives a contact hyperfine field of size 40.5 T.", "At Au2 the isomer shift comes out as +0.59 mm/s.", "At Au2 the calculation gives a contact hyperfine field of size 8.4 T.", "At Au3 the isomer shift comes out as +1.29 mm/s.", "At Au3 the calculation gives a contact hyperfine field of zero.", "By Löwdin's projections in the DFT code, Au1's d orbitals hold 9.73 electrons, and dxy + dx²−y² − (dxz + dyz)/2 − dz² is +0.04, with z along the axis of Vzz; Au2's d orbitals hold 9.75 electrons, and dxy + dx²−y² − (dxz + dyz)/2 − dz² is +0.02, with z along the axis of Vzz; Au3's d orbitals hold 9.71 electrons, and dxy + dx²−y² − (dxz + dyz)/2 − dz² is −0.02, with z along the axis of Vzz. These counts move charge from anions to cations, so they compare only between sites with like neighbours, and to about 0.03 electron. A positive imbalance makes Vzz more positive, but uneven p orbitals, which aren't counted, often outweigh it.", "The isomer shift is against a source in Pt, from the density at the nucleus by a straight line that is fitted to the measured shifts of 12 sites. It misses those by nearly a fifth of their range, so the shift isn't given as a value."]}, "run_times": {"this_property": ["r²SCAN single point with electric field gradients (32 atoms, 210 k-points, spin-polarised): 13 min on 16 vCPUs (Intel Xeon).", "r²SCAN single point with electric field gradients on a coarser k-mesh as a check (32 atoms, 108 k-points, spin-polarised): 5.1 min on 16 vCPUs (Intel Xeon).", "r²SCAN single point (32 atoms, 180 k-points, spin-polarised): 3.0 min on 16 vCPUs (AMD EPYC).", "Together these used 5.6 vCPU-hours."]}}